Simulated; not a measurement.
{"material": "amorphous La₀.₈Al₀.₂O₁.₂₉N₀.₁₄ on 4H-SiC", "family": "amorphous insulators on GaN and silicon carbide", "design": {"channel": "4H-SiC", "host": "La", "guest": "Al", "share": 0.2, "nitrogen": 0.1}, "what": "one cell of amorphous La₀.₈Al₀.₂O₁.₂₉N₀.₁₄", "formula": "Al8La32N6O51", "method": "Quenched from the melt with the learned potential PET-MAD, which also gave the vibrations, and relaxed with its cell in r²SCAN (our DFT code). The gap with vibrations is from one snapshot, so its difference from the gap at rest is noisy. A gap is at Γ. It passes over one filled level for every 20 anions, and up to as many empty ones that are spread over fewer than ten atoms. The optical permittivity is from r²SCAN in VASP.", "check_against_measurements": {"summary": "Barriers for holes were compared with 18 photoemission values from three groups, mostly of simple oxides on GaN. A change of insulator within one group's values was 0.63 eV off, against 1.03 eV for predicting no change, but among the metal oxides alone it was hardly better than predicting no change. Barriers for electrons failed the same check (1.6 eV off, no better than no change), and oxynitrides, the interface's own dipole and the other properties are unchecked.", "properties": {"barrier for holes": {"bar": "missed, with an error in a change of 0.63 eV, where 0.5 was allowed and predicting no change gives 1.03", "least_change_taken_as_resolved": "0.65 eV"}}, "failed": {"barrier for electrons": "an error in a change of 1.63 eV, against a bar of 0.50 and 1.60 for predicting no change"}}, "known_limit": "Against 12 measured cases on GaN and SiC, ten of this method's conduction edges were within about 0.8 eV, as often high as low. MgO's was about 3 eV too low, and that of an oxide of Al and Ti 1.5 eV too high. So a change in the barrier for electrons between insulators was no better than predicting none.", "caveats": ["By our own rule, a cell is partly crystallised if its cations' strongest Bragg peak is over half a perfect crystal's. Glassy ones have 0.15 to 0.4 of it, and some lie between.", "The hybrid's gaps of these glasses can miss those of real films by about 2 eV either way. Silica's is 9.9 eV against a measured 8.9 (Afanas'ev and Stesmans, 2000), and MgO's barriers on GaN are 2.3 eV for holes and 0.1 for electrons, against a measured 1.2 and 2.8 (Supardan and colleagues, 2019)."], "quench_ps": 13.8, "partly_crystallised": false, "density_g_cm3": 5.555, "optical_permittivity_zz": 4.114, "gap_ev": {"r2scan": 3.057, "hse06": 3.911, "dielectric_dependent_pbe0": 4.586, "dielectric_dependent_pbe0_with_vibrations": 4.386}, "cations": {"Al": {"anions_around": 4.0, "median_bond_angstrom": 1.784}, "La": {"anions_around": 6.094, "median_bond_angstrom": 2.464}}, "largest_force_left_ev_angstrom": 0.039, "structure_from_learned_potential": {"lattice_angstrom": [[11.839, 0.0, 0.0], [0.0, 11.839, 0.0], [0.0, 0.0, 11.839]], "sites_fractional": [["O", 0.9602, 0.0181, 0.2456], ["La", 0.0416, 0.606, 0.2065], ["Al", 0.0588, 0.7854, 0.463], ["Al", 0.2811, 0.3995, 0.9416], ["O", 0.8595, 0.5451, 0.596], ["O", 0.8087, 0.7511, 0.9905], ["O", 0.1582, 0.4879, 0.324], ["La", 0.5308, 0.9251, 0.0931], ["O", 0.5916, 0.8966, 0.9034], ["La", 0.1553, 0.3125, 0.2263], ["O", 0.3607, 0.9367, 0.9843], ["La", 0.2015, 0.6264, 0.6974], ["La", 0.1369, 0.2761, 0.7214], ["O", 0.1643, 0.4419, 0.6157], ["O", 0.6972, 0.7634, 0.5356], ["O", 0.5687, 0.9996, 0.2748], ["O", 0.1498, 0.1076, 0.8572], ["La", 0.313, 0.6308, 0.3521], ["O", 0.9549, 0.7538, 0.5633], ["O", 0.5596, 0.7599, 0.7122], ["O", 0.7213, 0.9894, 0.0873], ["Al", 0.906, 0.6628, 0.6776], ["O", 0.5238, 0.7207, 0.0527], ["La", 0.0041, 0.4279, 0.4884], ["O", 0.0827, 0.8873, 0.7442], ["La", 0.8471, 0.8501, 0.1642], ["La", 0.4176, 0.8815, 0.8031], ["N", 0.0013, 0.7561, 0.3228], ["O", 0.4814, 0.0301, 0.5318], ["La", 0.3389, 0.6529, 0.0253], ["O", 0.2244, 0.7129, 0.1893], ["O", 0.4229, 0.5544, 0.2024], ["La", 0.725, 0.378, 0.384], ["N", 0.0186, 0.6195, 0.7786], ["La", 0.3071, 0.3647, 0.4873], ["La", 0.9969, 0.1056, 0.4279], ["La", 0.7009, 0.061, 0.8797], ["O", 0.7016, 0.9704, 0.6721], ["N", 0.2923, 0.0072, 0.6753], ["La", 0.8034, 0.3922, 0.7269], ["O", 0.3242, 0.7095, 0.8302], ["O", 0.4635, 0.1519, 0.1077], ["O", 0.4719, 0.1089, 0.7946], ["La", 0.5532, 0.6065, 0.5719], ["La", 0.5903, 0.8826, 0.4267], ["La", 0.1287, 0.8981, 0.226], ["La", 0.4992, 0.3279, 0.7654], ["O", 0.6458, 0.5621, 0.4008], ["O", 0.0896, 0.9327, 0.4599], ["La", 0.6149, 0.6148, 0.2043], ["O", 0.2684, 0.3093, 0.0595], ["O", 0.1907, 0.7269, 0.507], ["O", 0.8318, 0.629, 0.179], ["O", 0.6478, 0.4145, 0.1959], ["O", 0.8877, 0.0086, 0.8478], ["La", 0.8253, 0.3672, 0.0977], ["La", 0.7507, 0.098, 0.2562], ["La", 0.8241, 0.6707, 0.4098], ["N", 0.9909, 0.3512, 0.8315], ["O", 0.0529, 0.1009, 0.644], ["O", 0.1831, 0.5052, 0.9132], ["O", 0.1118, 0.2669, 0.4231], ["O", 0.9673, 0.5461, 0.0102], ["Al", 0.4105, 0.1055, 0.6498], ["La", 0.6715, 0.1427, 0.5676], ["La", 0.9797, 0.1681, 0.9527], ["La", 0.9785, 0.803, 0.8884], ["O", 0.792, 0.2152, 0.9881], ["O", 0.3024, 0.3037, 0.8312], ["O", 0.3783, 0.5389, 0.5247], ["O", 0.8381, 0.3055, 0.548], ["N", 0.8113, 0.7638, 0.7512], ["O", 0.9049, 0.4958, 0.3472], ["O", 0.0259, 0.821, 0.0781], ["O", 0.6155, 0.4812, 0.7099], ["O", 0.4126, 0.4661, 0.967], ["La", 0.4628, 0.3617, 0.1385], ["Al", 0.8375, 0.6129, 0.0327], ["Al", 0.1501, 0.0184, 0.7323], ["La", 0.3339, 0.1293, 0.9542], ["O", 0.6961, 0.7883, 0.285], ["O", 0.7298, 0.5299, 0.9786], ["O", 0.6238, 0.2064, 0.3837], ["O", 0.2842, 0.0044, 0.3217], ["N", 0.4216, 0.2535, 0.6006], ["O", 0.4347, 0.7715, 0.4337], ["La", 0.2906, 0.912, 0.4968], ["Al", 0.0338, 0.4979, 0.8803], ["O", 0.6818, 0.2358, 0.7427], ["Al", 0.6918, 0.8206, 0.6738], ["La", 0.9097, 0.9486, 0.6521], ["La", 0.6458, 0.6933, 0.8869], ["La", 0.4378, 0.1305, 0.328], ["O", 0.3512, 0.3076, 0.2971], ["O", 0.0128, 0.2891, 0.1017], ["O", 0.8122, 0.0434, 0.4639], ["O", 0.8337, 0.2653, 0.2687]]}, "structure_after_r2scan": {"lattice_angstrom": [[11.768, 0.048, -0.195], [0.048, 11.983, -0.403], [-0.195, -0.403, 11.805]], "sites_fractional": [["O", 0.9577, 0.0068, 0.2569], ["La", 0.0476, 0.5852, 0.2063], ["Al", 0.0609, 0.7744, 0.4612], ["Al", 0.2723, 0.3868, 0.9513], ["O", 0.8172, 0.5519, 0.6061], ["O", 0.8142, 0.7391, 0.9908], ["O", 0.1757, 0.4794, 0.3106], ["La", 0.5447, 0.9167, 0.0917], ["O", 0.5974, 0.8957, 0.8978], ["La", 0.1507, 0.2978, 0.2357], ["O", 0.3724, 0.9334, 0.9897], ["La", 0.1801, 0.6572, 0.6931], ["La", 0.1559, 0.2744, 0.6958], ["O", 0.1701, 0.4639, 0.6193], ["O", 0.7084, 0.7777, 0.5292], ["O", 0.5731, 0.0008, 0.2821], ["O", 0.1525, 0.0722, 0.8881], ["La", 0.3234, 0.6335, 0.3451], ["O", 0.9693, 0.7185, 0.56], ["O", 0.5587, 0.7664, 0.6944], ["O", 0.7304, 0.9909, 0.0925], ["Al", 0.8948, 0.6629, 0.6789], ["O", 0.5311, 0.7116, 0.0345], ["La", 0.9858, 0.4301, 0.5242], ["O", 0.0935, 0.872, 0.7394], ["La", 0.8521, 0.844, 0.1689], ["La", 0.416, 0.8737, 0.8055], ["N", 0.0043, 0.7506, 0.315], ["O", 0.4726, 0.0374, 0.5331], ["La", 0.34, 0.6387, 0.0155], ["O", 0.2202, 0.6993, 0.1756], ["O", 0.4283, 0.5569, 0.1926], ["La", 0.7226, 0.38, 0.3788], ["N", 0.0073, 0.6195, 0.7818], ["La", 0.3075, 0.3836, 0.4922], ["La", 0.0225, 0.0966, 0.4254], ["La", 0.6987, 0.0665, 0.8739], ["O", 0.6997, 0.9805, 0.6691], ["N", 0.2966, 0.0088, 0.6905], ["La", 0.7917, 0.4035, 0.753], ["O", 0.3232, 0.7063, 0.8282], ["O", 0.4569, 0.1499, 0.1245], ["O", 0.4825, 0.1189, 0.8033], ["La", 0.585, 0.5977, 0.5752], ["La", 0.583, 0.8808, 0.4231], ["La", 0.138, 0.8813, 0.2206], ["La", 0.489, 0.3374, 0.7823], ["O", 0.6504, 0.5674, 0.3853], ["O", 0.0706, 0.9211, 0.4883], ["La", 0.6195, 0.6081, 0.1856], ["O", 0.2615, 0.3069, 0.0701], ["O", 0.2009, 0.7321, 0.498], ["O", 0.8323, 0.6041, 0.1684], ["O", 0.6469, 0.4087, 0.1837], ["O", 0.8902, 0.0153, 0.8375], ["La", 0.827, 0.3629, 0.0975], ["La", 0.757, 0.0945, 0.2669], ["La", 0.8243, 0.6684, 0.4002], ["N", 0.0015, 0.3574, 0.8048], ["O", 0.0573, 0.0962, 0.6673], ["O", 0.1889, 0.5033, 0.9237], ["O", 0.1057, 0.2779, 0.4557], ["O", 0.9778, 0.5352, 0.008], ["Al", 0.4103, 0.1097, 0.6613], ["La", 0.6814, 0.1567, 0.5688], ["La", 0.9886, 0.1864, 0.9174], ["La", 0.9673, 0.8264, 0.8859], ["O", 0.798, 0.226, 0.9611], ["O", 0.2878, 0.2846, 0.8414], ["O", 0.4103, 0.545, 0.502], ["O", 0.8142, 0.3163, 0.5555], ["N", 0.8099, 0.7762, 0.7478], ["O", 0.9134, 0.4924, 0.3639], ["O", 0.0251, 0.8404, 0.0733], ["O", 0.5995, 0.4974, 0.7338], ["O", 0.4131, 0.4403, 0.9676], ["La", 0.4556, 0.3545, 0.1518], ["Al", 0.8469, 0.6015, 0.0199], ["Al", 0.1536, 0.0075, 0.7478], ["La", 0.3364, 0.1222, 0.9589], ["O", 0.6922, 0.7858, 0.274], ["O", 0.7446, 0.5193, 0.9456], ["O", 0.6161, 0.2167, 0.3902], ["O", 0.231, 0.0409, 0.3457], ["N", 0.3887, 0.2571, 0.6183], ["O", 0.4074, 0.8099, 0.3877], ["La", 0.2799, 0.925, 0.4997], ["Al", 0.0419, 0.4997, 0.8729], ["O", 0.6714, 0.2518, 0.7452], ["Al", 0.6897, 0.8336, 0.6712], ["La", 0.9124, 0.9486, 0.6383], ["La", 0.6499, 0.6888, 0.873], ["La", 0.4319, 0.1283, 0.3357], ["O", 0.3519, 0.3015, 0.3088], ["O", 0.0133, 0.2897, 0.0975], ["O", 0.8293, 0.0536, 0.4748], ["O", 0.8303, 0.2638, 0.2637]]}, "run_times": ["r²SCAN and HSE06 on the channel's crystal in our DFT code (8 atoms): 8 s on 16 vCPUs (Intel Xeon).", "melt, quench and vibrations of the glass with PET-MAD, 6 runs (97 atoms): 1,445 to 1,793 s each on 4 vCPUs (AMD EPYC).", "r²SCAN relaxation of the glass in our DFT code, 6 runs (97 atoms): 278 to 640 s each on 16 vCPUs (AMD EPYC, Intel Xeon).", "levels of the glass in our DFT code, once with HSE06 and twice with dielectric-dependent PBE0, 6 runs (97 atoms): 256 to 972 s each on 16 vCPUs (AMD EPYC, Intel Xeon).", "melt and quench of the insulator on the channel with PET-MAD, 10 runs (267 atoms): 594 to 1,360 s each on 16 vCPUs (AMD EPYC, Intel Xeon).", "r²SCAN relaxation of the stack in our DFT code, 10 runs (363 atoms): 257 to 464 s each on 16 vCPUs (AMD EPYC, Intel Xeon)."]}